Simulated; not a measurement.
{"step": "MoO(NH2)Cl3* → MoOCl3* + NH2*", "face": "β-Mo₂N(001)", "about": "Part of a network of reactions for the thermal atomic layer deposition of Mo2N on itself. The slab was cut from the crystal at rev-vdW-DF2's lattice (a = 4.244, c = 7.987 Å), and is 10.3 Å thick, with its lowest 67% of atoms held and Mo and N outermost. In rev-vdW-DF2 it had the lowest surface energy of 12 endings with the film's own formula, of 8 low-index faces that aren't polar, each in its smallest cell. In rev-vdW-DF2's tests of this slab with Cl, CO and an adatom, a finer k-mesh than the energies' moved an energy of adsorption by up to 0.03 eV (1.3%), a wider cell (where the site was the same) by 0.01 eV (0.4%), and more held layers by 0.01 eV (0.6%), where the percentages are of those energies' mean size. In rev-vdW-DF2 3.5% of the bulk crystal's phonon modes are imaginary, down to 125i cm⁻¹, so it may distort, though this slab didn't. By that functional's static energies this ending would take up more N wherever the film is stable, so a lone fragment here binds to a face that would probably be partly covered. Vibrations are taken on a rigid slab, so by the reduced mass the stretch of a bond to one of its N, other than H's, can be a quarter or more too low. The film is taken to be this form of the crystal, though it may grow in another, or be amorphous.", "method": "Plane-wave PAW DFT in our DFT code. rev-vdW-DF2 made the structures and vibrations, from starts that learned potentials proposed, and r²SCAN+rVV10, optB88-vdW and RPBE are single points on those structures. optB88-vdW is close kin to rev-vdW-DF2, so their agreement shows little, and RPBE has no dispersion, so it binds large fragments too weakly. A star marks what is adsorbed. Each fragment is alone in its cell on a clean face, where a film that grows is crowded and rough. Energies are electronic, with no zero-point energy unless they say so. The slab is Mo72N36, with its lowest 72 atoms held, in a cell of 1.08 nm² by 27.5 Å, with a dipole correction. Its k-mesh is 2×2 shifted for structures and 3×3 shifted for energies, which are extrapolated from a Gaussian smearing of 0.2 eV. Each energy had a search for lower electronic states. rev-vdW-DF2's also tested for a magnet, and the other methods have spin only where it found one. Wavenumbers are with the slab held still, so by the reduced mass the stretch of a bond to one of its atoms is too low, by up to about half where that atom is much the lighter. Reactants and products are each at their lowest found, and apart, from runs that aren't among those timed here. For a metal complex that any cycle doses, a whole silane, H2, O2, O3 and N2O, that is only among the forms in which it lands from the gas. Atoms count as bonded within 1.22 times the sum of their covalent radii plus 0.1 Å, and hollows of different stacking aren't told apart.", "search": "The learned potential PET-MAD began 18 scans and 40 guesses with the bonds half made, and refined the lowest, which it also tried at 24 other places. Another learned potential climbed from 32 copies of the lowest tops. DFT tried 4 of the lowest paths, and a lower one may exist. Moves between sites and conformers are taken to be faster than the step. One calculator jumped between all these structures, which is the likely cause of any warning on its trajectory's energy.", "known_errors": ["Against 15 barriers of small molecules on Ru, Rh, Ir and NiAl, derived from measurements (three are those of functionals that match molecular beams, one of them RPBE), the mean absolute error was 0.41 eV (46% of the mean size) in rev-vdW-DF2, 0.50 (55%) in r²SCAN+rVV10, 0.35 (39%) in optB88-vdW and 0.16 (18%) in RPBE. On average rev-vdW-DF2 put the 7 from the gas 0.56 eV (77%) too low, the 5 splittings on the surface 0.29 eV (31%) too low and the 3 recombinations 0.28 eV (22%) too high. In rev-vdW-DF2, 29 differences between them of over 0.2 eV (0.87 on average) were 58% off, and 86% had the right sign. So rev-vdW-DF2 missed our pass mark (0.2 eV and 25%, with differences under 50% off and 85% right in sign). RPBE met it. Trends between faces are barely tested. No measured case had a halogen, a precursor or a large ligand, or was on Mo or a silicide.", "In all 26 whole reactions that were checked against tabulated enthalpies (of metal halides, carbonyls and RuO₄), all four methods put the way from the gaseous precursor to the film too far uphill, by a mean 1.6 to 1.9 eV a molecule (47% to 57% of the mean size). Their spread doesn't show this error, and how it's shared among the steps is unknown.", "A random 162 steps were searched again on PET-MAD alone, about three times as hard and from another seed. In rev-vdW-DF2 its top was over 0.1 eV lower (about 14% of a typical barrier) in 24, and that much higher in 11. Only 10 of the lower ones were converged saddles that lead to the products, and those were at most 0.5 eV lower.", "As a test of the program alone, VASP made r²SCAN+rVV10 single points on the same structures for 1099 steps of smaller fragments without spin. Its barriers differed from our DFT code's by a mean 0.004 eV (0.6% of their mean size), and by at most 0.03."], "outcome": "The top is a saddle that was converged on DFT's forces, with a negative curvature along its mode. DFT relaxations from its two sides gave the structures before and after it. Those could stop at 0.05 eV/Å, so either may be a shelf and no true minimum.", "top_above_the_reactants_eV": {"rev-vdW-DF2": 0.87, "r²SCAN+rVV10": 0.91, "optB88-vdW": 0.85, "RPBE": 0.86, "range": "0.06 eV, 7% of their mean size (0.06 eV without RPBE)"}, "reaction_energy_eV": {"rev-vdW-DF2": -0.22, "r²SCAN+rVV10": -0.19, "optB88-vdW": -0.21, "RPBE": 0.01, "range": "0.23 eV, 146% of their mean size (0.03 eV without RPBE)", "signs": "too near zero to tell"}, "rates": {"about": "By transition-state theory, at kT/h over the highest in free energy of the top and the two sides, with no tunnelling, diffusion or count of equivalent paths. Where two fragments meet, a constant is per site, and is to be multiplied by both coverages. The adsorbate's atoms vibrate harmonically on a rigid slab, with imaginary modes and those under 50 cm⁻¹ raised to that, which understates the entropy of what is loosely bound.", "°C": [200, 300, 400], "forward": {"rev-vdW-DF2_zero_point_change_to_the_top_eV": -0.05, "rev-vdW-DF2_prefactor_over_the_top_at_300_°C_per_s": "9.7e+12", "log10_rate_constant_per_s": {"rev-vdW-DF2": [4.2, 5.8, 6.9], "r²SCAN+rVV10": [3.8, 5.4, 6.6], "optB88-vdW": [4.4, 5.9, 7.0], "RPBE": [4.2, 5.8, 6.9], "range": [0.6, 0.5, 0.4], "range_without_RPBE": [0.6, 0.5, 0.4]}}, "backward": {"rev-vdW-DF2_zero_point_change_to_the_top_eV": -0.02, "rev-vdW-DF2_prefactor_over_the_top_at_300_°C_per_s": "1.2e+13", "log10_rate_constant_per_s": {"rev-vdW-DF2": [1.8, 3.8, 5.2], "r²SCAN+rVV10": [1.7, 3.7, 5.1], "optB88-vdW": [2.1, 4.0, 5.4], "RPBE": [4.2, 5.8, 6.9], "range": [2.5, 2.1, 1.8], "range_without_RPBE": [0.4, 0.3, 0.3]}}}, "in_rev-vdW-DF2": {"apart": {"MoO(NH2)Cl3*": "Mo to 4 Mo; Cl to 1 Mo (×2); N to 1 Mo; O to 1 Mo", "MoOCl3*": "Mo to 4 Mo; Cl to 1 Mo (×3); O to 1 Mo", "NH2*": "N to 2 Mo"}, "along_the_path": {"before": {"eV_against_the_top_on_the_structures_mesh": -0.52, "parting_Mo1–N5_Å": 2.2, "bonded": "Mo to 4 Mo; Cl to 1 Mo (×2); N to 1 Mo; O to 1 Mo"}, "top": {"eV_against_the_top_on_the_structures_mesh": 0.0, "parting_Mo1–N5_Å": 2.88, "bonded": "Mo to 4 Mo; Cl to 1 Mo (×2); N to 1 Mo; O to 1 Mo"}, "after": {"eV_against_the_top_on_the_structures_mesh": -0.52, "parting_Mo1–N5_Å": 3.69, "bonded": "Mo to 4 Mo; Cl to 1 Mo (×2); N to 2 Mo; O to 1 Mo"}}, "at_the_top": {"bonds_to_the_slab_Å": {"Mo1–Mo(s)": [2.91, 2.93, 2.94, 3.0], "Cl3–Mo(s)": [2.43], "Cl4–Mo(s)": [2.43], "N5–Mo(s)": [2.05], "O8–Mo(s)": [2.04]}, "own_bonds_Å": {"Mo1–Cl2": 2.37, "Mo1–Cl3": 2.44, "Mo1–Cl4": 2.45, "N5–H6": 1.02, "N5–H7": 1.02, "Mo1–O8": 1.79}, "bader_charge_e": -1.49, "bader_charges_e": {"Mo1": 1.43, "Cl2": -0.54, "Cl3": -0.53, "Cl4": -0.54, "N5": -1.17, "H6": 0.38, "H7": 0.37, "O8": -0.88}, "work_function_eV": {"clean": 4.15, "with_it": 5.03}, "d_band_centre_of_the_bonded_atoms_when_clean_eV": -0.3, "largest_move_of_a_slab_atom_Å": 0.21, "wavenumbers_cm-1": "173i 61 73 102 111 134 152 154 207 225 245 280 286 297 332 410 494 536 598 681 709 1493 3364 3458", "structure_Å": "Mo1 0.00 0.00 1.87; Cl2 -0.54 -0.53 4.12; Cl3 -1.81 1.61 2.20; Cl4 1.61 -1.82 2.17; N5 -1.72 -2.30 1.66; H6 -0.97 -2.76 2.19; H7 -2.48 -2.07 2.30; O8 1.25 1.28 1.77; Mo(s) -1.50 -1.54 -0.23; Mo(s) 1.42 1.45 -0.26; Mo(s) -1.55 1.34 -0.20; Mo(s) 1.44 -1.45 -0.23"}}, "run_times": ["a search for a fragment's poses with the learned potential PET-MAD (116 atoms): 1,462 s on 16 vCPUs (AMD EPYC).", "a search for a step's saddles with the learned potential PET-MAD (116 atoms): 796 s on 16 vCPUs (AMD EPYC).", "rev-vdW-DF2 search for a saddle and its ends in our DFT code, with the learned potential PET-MAD choosing the steps, 2 runs (116 atoms): 1,369 to 1,482 s each on 16 vCPUs (AMD EPYC).", "rev-vdW-DF2 relaxation of a slab in our DFT code (108 atoms): 56 s on 16 vCPUs (AMD EPYC).", "rev-vdW-DF2 single point on a slab in our DFT code, with a search for lower electronic states, 3 runs (108 to 116 atoms): 31 to 1,487 s each on 16 vCPUs (AMD EPYC, Intel Xeon).", "r²SCAN+rVV10 single point on a slab in our DFT code, with a search for lower electronic states, 2 runs (108 to 116 atoms): 227 to 268 s each on 16 vCPUs (AMD EPYC, Intel Xeon).", "optB88-vdW single point on a slab in our DFT code, with a search for lower electronic states, 2 runs (108 to 116 atoms): 95 to 110 s each on 16 vCPUs (AMD EPYC, Intel Xeon).", "RPBE single point on a slab in our DFT code, with a search for lower electronic states, 2 runs (108 to 116 atoms): 76 to 122 s each on 16 vCPUs (AMD EPYC, Intel Xeon).", "searches for saddles and their ends with a learned potential, and not DFT (116 atoms): 19 s on one shared H100.", "rev-vdW-DF2 force constants of an adsorbate by finite differences in our DFT code, 2 runs (116 atoms): 449 to 666 s each on 16 vCPUs (AMD EPYC, Intel Xeon)."]}